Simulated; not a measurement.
{"formula": "Pb2SmAl3O8", "space_group": "Pn-3m", "property": "point defect", "of": {"defect": "Sm on Pb's site"}, "method": {"name": "r²SCAN supercell at one k-point, searched from several starting structures in PBEsol, corrected for its size, and set against HSE06's band edges, with the 4f electrons of Sm held in the core, as many as Sm³⁺ has", "program": "VASP 6.6.1, with our DFT code for the band edges and the permittivity, and pydefect 0.10.1 for the correction", "known_error": "This sort of defect wasn't checked systematically, but donors' levels deeper than 0.1 eV were 0.4 eV from measured ones on average, and anion vacancies' 0.6 eV; any level at which the 4f shell of Sm gains or loses an electron is missing, and so is any charge that needs one; formation energies were 0.5 eV off for Schottky and Frenkel pairs, nearly all in halides, and a like calculation of neutral oxygen vacancies was 0.8 eV off."}, "notes": ["Charges from +1 to −1 were calculated, in a supercell of 56 atoms whose images lie 9.5 Å apart. There, at one mean-value k-point, away from Γ, VASP relaxed ten defect structures with PBEsol, and then, with r²SCAN, the best at each charge that the defect held. A relaxation stops, often at its first step in the second functional, once it is predicted to gain under 4 meV more in the first or 8 meV in the second, and that gain is counted. One that runs out of steps may have up to 50 meV left. The size correction (after Kumagai and Oba) uses a static permittivity of 14.6.", "Only the nearest neighbours are listed, so longer bonds may be left out. In such a compound of Pb, HSE06's gap may be too wide as well as too narrow, and the levels' depths err with it. The edges' error also passes into the formation energies of charged states, and of those with a shallow or localised carrier.", "The remaining notes are on the crystal's structure and ground state.", "Sm is calculated as trivalent, with its 4f electrons held in the core, so their moment and levels are left out. Its PAW file is pslibrary's, regenerated with an added f projector that was set by agreement with VASP.", "Sm's empty 4f level may really lie below the conduction band, and narrow the gap.", "The gap in r²SCAN is usually too narrow, unless a real 4f level lies inside it.", "With spin–orbit coupling a gap in r²SCAN is usually too narrow, so it needn't be nearer the real one than the gap without.", "The ground state's values with spin–orbit coupling are our DFT code's without it, plus the changes that VASP finds in r²SCAN, since our DFT code can't add it with our PAW files that hold 4f electrons in the core."], "caution": "Some of these results are doubtful; see the notes after them.", "values": {"host_band_gap_eV": 4.07, "stable_charges": [1, 0], "further_charges_may_be_stable": true, "transition_levels": [{"charges": "+1/0", "above_valence_band_eV": 3.47, "below_conduction_band_eV": 0.6, "kind": "electron localised at the defect"}], "formation_energy_with_fermi_level_at_valence_band_top_eV": {"+1": -1.53, "0": 1.95, "-1": 6.32}, "formation_energy_with_fermi_level_in_mid_gap_eV": 0.51, "growth_for_these_energies": {"favours_the_defect": "most", "chemical_potentials_from_elements_at_0_K_eV": {"Sm": -6.04, "Pb": 0.0}, "in_equilibrium_with": ["the phases into which the crystal would decompose, in its place", "elemental Pb", "solid Al₂O₃ from the Materials Project", "solid PbO from the Materials Project", "solid SmAlO₃ from the Materials Project"]}, "opposite_growth": {"chemical_potentials_from_elements_at_0_K_eV": {"Sm": -8.14, "Pb": -1.4}, "in_equilibrium_with": ["the phases into which the crystal would decompose, in its place", "O₂ gas at 1000 K and 1 bar", "solid Al₂O₃ from the Materials Project", "solid PbO from the Materials Project", "solid SmAlO₃ from the Materials Project"], "adds_to_formation_energy_eV": 0.7}, "unpaired_electrons_outside_4f_shells": {"+1": 0, "0": 1}, "capture_of_a_carrier": {"charge_before": 0, "captures": "hole", "zero_phonon_line_eV": 3.47, "relaxation_energy_eV": 1.21, "mean_phonon_energy_meV": 34, "huang_rhys_factor": 35.2, "classical_barrier_to_nonradiative_capture_eV": 1.06, "emission_peak_if_radiative_eV": 2.26, "emission_width_at_300_K_eV": 0.63}}, "structure": {"origin_choice": 2, "cell": {"a": 9.506}, "sites": [["Pb", "8e", 0.3832, 0.3832, 0.3832], ["Sm", "4b", 0, 0, 0], ["Al", "12f", 0.5, 0.25, 0.75], ["O", "8e", 0.1404, 0.1404, 0.1404], ["O", "24k", 0.0928, 0.0928, 0.7642]], "relaxed_in": "r²SCAN", "starting_structure": "a measured one from the Crystallography Open Database"}, "ground_state": {"method": "r²SCAN", "program": "our DFT code", "energy_above_hull_meV_per_atom": 18, "magnetic_order_without_4f_moments": "none"}, "notes_on_the_results": {"notes": ["The perfect crystal gains by a distortion that a defect or a carrier set off in another calculation, so it is probably unstable at 0 K, and these numbers are for the undistorted form.", "Aligned by the mean electrostatic potential, HSE06's valence-band top lies 0.47 eV below r²SCAN's, and its conduction-band bottom 0.24 eV above r²SCAN's, whose gap is 3.37 eV with the supercell's settings. These values leave out spin–orbit coupling, which narrows the ground state's gap by 0.46 eV. The 4f electrons of Sm are held in the core, so any band edge, level or trapping that they would bring is left out. Unless it is said below, a deep level stays put while those edges move, so its depth changes by that edge's shift.", "At the level (+1/0) the electron is localised on a single Pb (one with 3 O neighbours). Its energy is taken from the orbital that it fills, in the distorted cell with that orbital empty, since r²SCAN would spread it out, and moves with the conduction-band bottom from r²SCAN to HSE06. It isn't known whether the defect can turn negative, since no starting structure put a second electron into the first one's distortion.", "At a charge of +1, it has 6 O at 2.34 to 2.55 Å, where Pb had 3 O at 2.33 Å. At a charge of 0 the defect has the localised electron. 58% of its orbital is on one Pb. The Pb's 3 bonds to O, of 2.31 to 2.34 Å, lengthen by between 0.05 and 0.78 Å. The Pb moves 0.64 Å relative to those neighbours.", "At a charge of −1 it or the atoms near it can rearrange, but the best such structure that was found misses being stable by 0.30 eV where it comes nearest: it has 5 O at 2.19 to 2.64 Å, where Pb had 3 O at 2.33 Å.", "These energies put the crystal 18 meV per atom above its competing phases of other formulas, which is within the functional's error, so it is taken as level with them, which narrows the chemical potentials' range or fixes them.", "At a charge of 0 the defect can capture a hole from the valence-band top, which frees 3.47 eV. The atoms then move, by 7.7 amu^½ Å in mass-weighted distance, and give 1.21 eV to phonons, so the emission peaks at 2.26 eV. Of that relaxation, 0.31 eV is the correction for the cell's size, mostly for the ions' polarisation beyond it. The motion and its forces are only those within the cell. By the forces that set off that motion, the phonons' mean energy is 34 meV, and so the Huang–Rhys factor is 35. That makes the band 0.48 eV wide at half its height in the cold, and 0.63 eV at 300 K. The two states' parabolas cross 1.1 eV up, which is the classical barrier to capture without light. Any error in HSE06's gap passes into these energies. Stiff modes rule the phonons' mean energy, so the Huang–Rhys factor is a lower bound. This isn't the light of a transition within Sm's own d or f shells, which wasn't calculated. The hole is taken from its band's edge, though by this method it first traps itself in this crystal, by 0.58 eV, which would lower the zero-phonon line by as much. In our tests in GaN, this method's emission peaks were 0.15 to 0.9 eV too low.", "At a charge of −1 the extra electrons spread widely from each of the search's usual starting structures that settled in PBEsol, whose conduction band lies too low. So three distorted starting structures were relaxed again at a k-point where that band lies 0.31 eV higher. The lowest structure that kept those electrons localised was relaxed in r²SCAN at the usual k-point, and kept them there too.", "By this method an electron also traps itself in the perfect crystal, by perhaps 0.24 eV, so no more than the rest of its depth binds it to the defect.", "O₂ is taken as no richer than at 1000 K and 1 bar, and all else is at 0 K. With the Fermi level less than 1.53 eV above the valence-band top its energy is below zero, so it would form until it had pushed the Fermi level back.", "The remaining notes are on the crystal's structure and ground state.", "The ground state's band edges weren't searched for again with spin–orbit coupling, so its gap with that may be too wide."]}, "run_times": {"this_property": ["Our DFT code, r²SCAN single point (56 atoms, 3×3×3 k-mesh): 30 s on 4 vCPUs (Intel Xeon).", "Our DFT code, HSE06 single point with band energies (56 atoms, 2×2×2 k-mesh, bands at 1 k-point): 3.1 min on 32 vCPUs (Intel Xeon).", "Our DFT code, r²SCAN single point with band energies (56 atoms, 3×3×3 k-mesh, bands at 4 k-points): 13 s on 16 vCPUs (Intel Xeon).", "Our DFT code, r²SCAN DFPT Γ-point phonons, permittivity and Born charges with their ground state (56 atoms, 3×3×3 k-mesh): 25 min on 16 vCPUs (AMD EPYC).", "pydefect, finite-size charge corrections, 18 runs: 2 to 5 s each on 4 vCPUs (AMD EPYC), summing to 51 s.", "Its runs, timed or not, include those on the perfect crystal, and any on an element, but not those behind its hull of competing phases."]}}